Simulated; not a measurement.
{"property": "adsorption energy beyond DFT", "adsorbate": "HNMe2", "adsorbate_name": "dimethylamine", "adsorbate_formula": "C2H7N", "surface": "bare anatase TiO₂(101)", "series": ["Adsorption of ammonia and the methylamines on bare anatase TiO₂(101), changing the number of methyl groups", "Adsorption of HNMe2 on bare oxides, changing the oxide", "Adsorption of HNMe2 on bare TiO₂ and SrTiO₃, changing the form and face"], "definition": "The energy of the slab with one adsorbate, less those of the relaxed clean slab and the free adsorbate, so that a negative one means binding. It has no zero-point, thermal or spin–orbit term.", "slab": "The slab was cut from the bulk crystal, with 4 corrugated layers, of which the lowest is held. Its back is bare and relaxed. Its cell has 96 O and 48 Ti, and one adsorbate on one side, which is 0.86 per nm².", "structures": "A value beyond DFT is from single points on r²SCAN+rVV10's lattice and structures, and not at its own minimum. The structure with the adsorbate is the lowest found in which it stays whole, from poses that learned potentials proposed. Its N is bonded to 1 Ti of the surface.", "methods": {"RPA": "Exact exchange and the RPA's correlation on PBEsol's orbitals, with PAW, cutoffs of 570 eV for the orbitals and 200 eV for the response, and the DFT code's own corrections for that cutoff and for the mesh. It takes the whole slab, without spin, in a cell 28 Å high, with the Γ point, and the free adsorbate in a box. rSE adds renormalised single excitations.", "the functionals": "Plane-wave PAW DFT, with a dipole correction and Gaussian smearing of 0.01 eV, extrapolated to none. r²SCAN+rVV10 relaxed the slabs at a cutoff of 570 eV with the Γ point. rev-vdW-DF2, RPBE-D3, HSE06-D3 and ωB97M-V are self-consistent single points on those structures, at 510 eV (570 for ωB97M-V). D3 is the dftd3 library's, with zero damping for RPBE and Becke–Johnson damping for HSE06. The free adsorbate is in a box, at Γ, relaxed from a conformer that the learned potential OrbMol chose. The DFT code's cutoffs are the middle of a smooth edge, and its single points have its search for lower electronic states. The slab's runs have no spin, and that with the adsorbate was tested for a magnetic state."}, "known_errors": {"beyond DFT": "Against 13 measured energies of small molecules on bare TiO₂, RPA+rSE erred by 0.23 eV (29%) on average, nearly all by binding too strongly, which missed our marks; RPA erred by 0.06 eV (8%) on average, which met our marks; r²SCAN+rVV10 erred by 0.14 eV (18%) in the same cases. rSE can overshoot in bonds to a metal with an empty d shell. In 76 adsorptions on covalent faces, mostly weak ones (with a median of 0.4 eV), correcting a cluster to CCSD(T) moved RPA+rSE by 0.03 eV (6%) on average, and the RPA alone lay 0.09 eV (17%) from the result. In tests of convergence alone, a finer mesh or a higher response cutoff moved the RPA by 0.01 eV (1%) on average.", "the functionals": "Against 25 measured energies of small molecules on bare MgO, TiO₂ and ZnO, r²SCAN+rVV10 passed our check. It missed them by 0.12 eV on average (20% of their mean), always binding too strongly, and changes between like cases by 0.08 eV (23%). The other methods' errors in the energies were 9% in rev-vdW-DF2, 17% in RPBE-D3, 24% in HSE06-D3 and 19% in ωB97M-V. In 76 adsorptions of molecules on silicon and, less often, its oxide and nitride, mostly weak ones, the mean differences from our values corrected to CCSD(T) were 8% (0.05 eV) for r²SCAN+rVV10, 10% for rev-vdW-DF2, 12% for ωB97M-V, 15% for RPBE-D3 and 17% for HSE06-D3. In 70 random cases, two searches that were at least as thorough as this one differed by over 0.05 eV in five (by up to 1.2 eV, or about 50%), and in a sixth only one of them found a minimum with the molecule whole. So a lower structure is missed in a few per cent or more. In 25 cases, 1.3 to 2 times the area moved the energy by 0.02 eV on average (1%), and 0.19 at most. In 27 cases on nine crystalline faces, a slab half as thick again moved it by 0.01 eV on average (1%) and 0.08 at most, but on rutile TiO₂(110) the thickness moved it by up to 0.3 eV (12%)."}, "adsorption_energy_eV": {"RPA+rSE": -1.68, "RPA": -1.4, "r²SCAN+rVV10": -1.51, "rev-vdW-DF2": -1.35, "RPBE-D3": -1.36, "HSE06-D3": -1.51, "ωB97M-V": -1.54}, "agreement": "All the methods agree on the sign.", "parts_of_RPA+rSE_eV": {"without_correlation": -0.6, "RPA_correlation": -0.8, "single_excitations": -0.28}, "structure": {"about": "In Å, from the slab's nearest atom, with z along the outward normal.", "cell_ang": [[11.325, 0.0, 0.0], [0.0, 10.247, 0.0], [0.0, 0.0, 34.0]], "adsorbate": ["C -1.21 -0.53 2.87", "N 0.00 -0.90 2.11", "C 1.22 -0.56 2.86", "H -2.08 -0.99 2.42", "H -1.12 -0.86 3.91", "H -1.33 0.56 2.85", "H -0.02 -1.91 1.96", "H 2.07 -1.06 2.41", "H 1.13 -0.89 3.91", "H 1.37 0.52 2.84"], "nearest_atoms_of_the_slab": ["Ti 0.00 0.00 0.00", "O -1.91 -0.47 0.01", "O 1.91 -0.46 0.01", "O 0.00 -1.91 -0.73", "O 0.00 1.66 0.78", "O -1.86 -3.46 0.70", "O 1.86 -3.46 0.70", "Ti -3.79 0.03 -0.18", "Ti 3.79 0.03 -0.18", "Ti -1.89 -2.30 -0.75", "Ti 1.89 -2.30 -0.75", "O 3.76 1.62 0.71", "O -3.76 1.62 0.71", "O 3.78 -1.93 -0.72", "O -3.78 -1.93 -0.72"]}, "run_times": ["the RPA on PBEsol's orbitals, in the DFT code, 2 runs (144 to 154 atoms): 79 to 83 s each on one H200.", "the RPA on PBEsol's orbitals, for the free adsorbate, in the DFT code (10 atoms): 26 s on one H100."]}